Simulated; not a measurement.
{"formula": "CmPN3", "space_group": "P2_1", "property": "relaxed structure and formation energy", "method": {"name": "r²SCAN", "program": "dft", "known_error": "On compounds of Pa to Cm in our tests, with or without rVV10, it missed over 50 measured formation enthalpies by 0.07 to 0.08 eV per atom and 147 volumes by 2.2% on average."}, "notes": ["DFT took every step of the relaxation. No distortion of lower symmetry was looked for, except any that an order of spins or orbitals brings, so the crystal may be unstable against one.", "The values with spin–orbit coupling rest on a further run, with no atom moved and the spins started along c. All the others leave it out. With Pa to Cm we haven't tested the coupling's effect on the formation energy against measurement, and it can differ much between functionals and between programs.", "The hull is built from a list of measured and predicted phases of these elements, in the same method. Most of those were relaxed by a learned potential and then loosely by DFT, which in a few left the potential's cell as it was.", "In our tests the cohesive energies of Th to Cm missed by up to 1 eV per atom.", "The density takes Cm's mass number as 247.", "The states at the Fermi level are averaged over about 0.1 eV.", "A label such as N1 counts that element's sites, in the structure's order.", "Nearly all the compounds of Cm from which the hull is built are copies of like elements' compounds, so a missing competing phase is likelier than usual.", "Curium has no stable isotope, so this crystal is radioactive.", "r²SCAN can choose the wrong magnetic order in a metal."], "caution": "Some of these results are doubtful; see the notes after them.", "values": {"formation_energy_eV_per_atom": -0.849, "energy_above_hull_meV_per_atom": 116, "cohesive_energy_eV_per_atom": 5.16, "band_gap_eV": 0.0, "states_at_fermi_level_per_eV_per_atom": 0.19, "unenhanced_sommerfeld_coefficient_mJ_per_K2_per_mol_of_atoms": 0.44, "density_g_per_cm3": 8.04, "volume_Å3_per_atom": 13.22, "magnetic_order": "ferromagnetic", "kind_of_order_is_decided_in_this_method": true, "net_moment_μB_per_formula_unit": 6.0, "formation_energy_with_spin_orbit_eV_per_atom": -0.862, "band_gap_with_spin_orbit_eV": 0.0, "states_at_fermi_level_with_spin_orbit_per_eV_per_atom": 0.16, "dimensions_of_bonding": 3, "is_polar": true, "nearest_neighbours_Å": {"P–N": 1.61, "Cm–N": 2.2}, "neighbours": {"Cm": "7 N at 2.20 to 2.88 Å", "P": "4 N at 1.61 to 1.66 Å", "N1": "1 P at 1.62 Å and 3 Cm (1 at 2.25, 1 at 2.54 and 1 at 2.67 Å)", "N2": "2 P at 1.65 and 1.66 Å (120° apart) and 2 Cm at 2.76 and 2.88 Å", "N3": "1 P at 1.61 Å and 2 Cm at 2.20 and 2.39 Å"}, "shortest_distances_of_other_pairs_Å": {"Cm–P": 3.13, "Cm–Cm": 3.83}, "lowest_mixture_of_other_formulas": [{"formula": "Cm2PN4", "space_group": "Pnma", "share_of_atoms": 0.7, "formation_energy_eV_per_atom": -1.218, "structure_is_by_analogy": true}, {"formula": "P3N5", "space_group": "C2/c", "share_of_atoms": 0.267, "formation_energy_eV_per_atom": -0.421, "structure_is_from": "the Materials Project"}, {"formula": "N2", "space_group": "Pa-3", "share_of_atoms": 0.033, "formation_energy_eV_per_atom": -0.016, "structure_is_from": "the Materials Project"}], "energy_above_that_mixture_meV_per_atom": 116}, "structure": {"cell": {"a": 5.095, "b": 4.36, "c": 6.384, "beta": 111.2}, "sites": [["Cm", "2a", 0.1456, 0, 0.3201], ["P", "2a", 0.4028, 0.9457, 0.8441], ["N", "2a", 0.0846, 0.0537, 0.6962], ["N", "2a", 0.3574, 0.7082, 0.0316], ["N", "2a", 0.4856, 0.7825, 0.651]], "relaxed_in": "r²SCAN", "before_relaxation": {"source": "a guess, made by putting other elements into another crystal's structure, with its cell estimated from like compounds, by learned potentials and a fit to DFT's volumes", "space_group": "C222_1", "cell": {"a": 5.232, "b": 11.986, "c": 4.412}, "sites": [["Cm", "4b", 0, 0.1646, 0.25], ["P", "4b", 0, 0.4199, 0.25], ["N", "4a", 0.658, 0, 0], ["N", "8c", 0.2192, 0.3353, 0.3766]]}}, "notes_on_the_results": {"notes": ["The crystal's relaxation began in space group C222_1 with 10 atoms in the primitive cell, and didn't keep that symmetry.", "Through its 7 N, Cm shares edges with 2 Cm and 2 P, and corners with 6 Cm and 5 P. Through its 4 N, P shares edges with 2 Cm, and corners with 5 Cm and 2 P (P–N–P 120°).", "The formation energy is relative to antiferromagnetic distorted double hcp Cm, black P (measured enthalpies usually start from red P or else from white P, which lies higher) and N₂ molecules.", "Another structure of this formula, one built by analogy with a form of SmPN₃, in space group C2/c, lies 62 meV per atom below the crystal. That structure has a formation energy of −0.911 eV per atom and 12.7 Å³ per atom, and is listed with 20 atoms in its primitive cell. On its own mesh of k-points, that structure's gap is 0.7 eV in r²SCAN (a full calculation may find another magnetic order, and a gap that differs by about 1 eV).", "It has no gap, as the valence and conduction bands overlap, by at least 0.23 eV.", "With spin–orbit coupling it has no gap, as the valence and conduction bands, of both spins together, overlap by at least 0.18 eV. Without it there is none, as they overlap by at least 0.23 eV. The two overlaps come from different k-points, so a change in them needn't all be the coupling's.", "Its bands, in r²SCAN, touch or overlap only slightly, and that functional can close a real gap."]}, "run_times": {"relaxation_and_ground_state": ["r²SCAN single point, 3 runs (10 atoms, spin-polarised): from 36 s (75 k-points) to 3.3 min (384 k-points, light settings) on 4 vCPUs (Intel Xeon), summing to 5.6 min.", "r²SCAN single point, 18 runs (spin-polarised): from 23 s (20 atoms, 168 k-points, light settings) to 6.0 min (40 atoms, 160 k-points) on 16 vCPUs, summing to 28 min.", "r²SCAN relaxation, 6 runs (spin-polarised): from 1.7 min (10 atoms, 336 k-points, 9 steps) to 28 min (40 atoms, 72 k-points, 10 steps) on 16 vCPUs (Intel Xeon), summing to 65 min.", "r²SCAN single point with band energies, 4 runs (10 atoms, 672 k-points, spin-polarised): from 69 s (bands at 10 k-points) to 2.4 min (bands at 456 k-points) on 16 vCPUs (Intel Xeon), summing to 7.6 min.", "r²SCAN single point with density of states (10 atoms, 150 k-points, 1,200-point k-mesh for the density of states, spin-polarised): 39 s on 16 vCPUs (Intel Xeon).", "r²SCAN+SOC single point with density of states (10 atoms, 150 k-points, 1,200-point k-mesh for the density of states): 4.8 min on 16 vCPUs (Intel Xeon).", "r²SCAN+SOC single point with band energies (10 atoms, 150 k-points, bands at 20 k-points): 2.7 min on 16 vCPUs (Intel Xeon).", "Together these used 29 vCPU-hours."]}}